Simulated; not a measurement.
{"formula": "NbRhIrZn", "space_group": "F-43m", "property": "relaxed structure and formation energy", "method": {"name": "r²SCAN", "program": "our DFT code", "known_error": "On alloys and other crystals with few anions or none in our tests, it missed measured formation enthalpies by 0.05 eV per atom and volumes by 1.5% on average. Its competing phases and elements may have used any of our builds. Put on one zero, their energies agreed within 0.13 meV per atom in nine of ten, but about one magnetic run in fifty ended in another state."}, "notes": ["A learned potential took the relaxation's first steps, and DFT finished it. No distortion of lower symmetry was looked for, except any that an order of spins or orbitals brings, so the crystal may be unstable against one.", "The values with spin–orbit coupling rest on a further run, with no atom moved and the spins started along c. All the others leave it out.", "The hull is built from a list of measured and predicted phases of these elements, in the same method. Most of those were relaxed by a learned potential and then loosely by DFT, which in a few left the potential's cell as it was.", "In our tests the cohesive energies of 22 transition metals missed by 0.4 eV per atom on average, and a compound carries its elements' errors in proportion.", "The states at the Fermi level are averaged over about 0.1 eV.", "The formation energy is relative to bcc Nb, fcc Rh, fcc Ir and hcp Zn.", "Our list of phases has no other structure of this formula, so none was compared.", "The magnetic orders were compared without spin–orbit coupling, which is strong on Rh, and can change which is lowest."], "caution": "Some of these results are doubtful; see the notes after them.", "structure": {"cell": {"a": 6.195}, "sites": [["Nb", "4a", 0, 0, 0], ["Rh", "4c", 0.25, 0.25, 0.25], ["Ir", "4d", 0.75, 0.75, 0.75], ["Zn", "4b", 0.5, 0.5, 0.5]], "relaxed_in": "r²SCAN", "before_relaxation": {"source": "a calculated one from the Alexandria database", "space_group": "F-43m", "cell": {"a": 6.249}, "sites": [["Nb", "4a", 0, 0, 0], ["Rh", "4c", 0.25, 0.25, 0.25], ["Ir", "4d", 0.75, 0.75, 0.75], ["Zn", "4b", 0.5, 0.5, 0.5]]}}, "values": {"formation_energy_eV_per_atom": -0.516, "energy_above_hull_meV_per_atom": 72, "cohesive_energy_eV_per_atom": 5.63, "band_gap_eV": 0.0, "states_at_fermi_level_per_eV_per_atom": 0.62, "unenhanced_sommerfeld_coefficient_mJ_per_K2_per_mol_of_atoms": 1.47, "density_g_per_cm3": 12.67, "volume_Å3_per_atom": 14.86, "magnetic_order": "ferromagnetic", "kind_of_order_is_decided_in_this_method": true, "net_moment_μB_per_formula_unit": 0.71, "formation_energy_with_spin_orbit_eV_per_atom": -0.508, "band_gap_with_spin_orbit_eV": 0.0, "states_at_fermi_level_with_spin_orbit_per_eV_per_atom": 0.65, "dimensions_of_bonding": 3, "is_polar": false, "nearest_neighbours_Å": {"Nb–Ir": 2.68, "Nb–Rh": 2.68, "Rh–Zn": 2.68}, "neighbours": {"Nb": "4 Rh at 2.68 Å, 4 Ir at 2.68 Å and 6 Zn at 3.10 Å", "Rh": "4 Zn at 2.68 Å, 4 Nb at 2.68 Å and 6 Ir at 3.10 Å", "Ir": "4 Nb at 2.68 Å, 4 Zn at 2.68 Å and 6 Rh at 3.10 Å", "Zn": "4 Rh at 2.68 Å, 4 Ir at 2.68 Å and 6 Nb at 3.10 Å"}, "lowest_mixture_of_other_formulas": [{"formula": "NbRh4Zn3", "space_group": "P4/mmm", "share_of_atoms": 0.5, "formation_energy_eV_per_atom": -0.595, "structure_is_from": "Alexandria"}, {"formula": "NbIr2Zn", "space_group": "I4/mmm", "share_of_atoms": 0.25, "formation_energy_eV_per_atom": -0.572, "structure_is_from": "Alexandria"}, {"formula": "NbIr", "space_group": "Cmcm", "share_of_atoms": 0.25, "formation_energy_eV_per_atom": -0.59}], "energy_above_that_mixture_meV_per_atom": 72}, "repeats": [{"of": "relaxation and ground state", "report": ["VASP relaxed NbRhIrZn again in r²SCAN, from our DFT code's structure but with its own starting spins, with VASP's own PAW files and energies of the elements. Our DFT code's values are in brackets.", "It has space group F-43m, with a = 6.196 Å (6.195 Å).", "Formation energy: −0.516 eV per atom (−0.516).", "Volume: 14.87 Å³ per atom (14.86).", "Gap: 0.00 eV (0.00).", "Net moment: 0.73 μB per formula unit (0.71).", "Largest site moment: 0.42 μB (0.40).", "Magnetism: ferromagnetic, with a net moment of 0.73 μB per formula unit (μ₀M = 0.143 T). The moments within atomic spheres, whose radii are about 0.4 of each atom's shortest bond and so grow with it, are Nb 0.10, Rh 0.42, Ir 0.20 μB. DFT often gives a metal weak moments that the real one lacks, so these may not be real.", "This is the lowest state found from ten collinear starts. On the structure relaxed from parallel spins, rougher runs with fewer k-points give the states these energies in meV per Rh, by the share of Rh–Rh pairs that are opposed: parallel, 0; no moments, +10.8; 2/3 at 4.38 Å (0.1 μB on Ir), +15.4. With each relaxed and with the full k-points, the best other state lies 11.6 meV per Rh higher."], "run_times": {"this_calculation": ["The learned potential PET-OMat, finite-difference Hessian to precondition DFT's relaxation, 3 runs (4 atoms): 6 to 14 s each on 4 vCPUs (AMD EPYC), summing to 29 s."]}}], "notes_on_the_results": {"notes": ["DFT often gives a metal weak moments that the real one lacks, so this one's may not be real."]}, "run_times": {"relaxation_and_ground_state": ["The learned potential PET-MAD, first guess at the structure, which DFT may not use (4 atoms): 9 s on 4 vCPUs (AMD EPYC).", "Our DFT code, r²SCAN single point, 9 runs: from 5 s (4 atoms, 8×8×8 k-mesh, light settings) to 25 s (16 atoms, 128 k-points, spin-polarised, light settings) on 4 vCPUs (Intel Xeon), summing to 2.0 min.", "Our DFT code, r²SCAN single point (8 atoms, 2,048 k-points, spin-polarised): 49 s on 16 vCPUs (Intel Xeon).", "Our DFT code, r²SCAN relaxation (4 atoms, 9×9×9 k-mesh, spin-polarised, 4 steps): 13 s on 4 vCPUs (Intel Xeon).", "Our DFT code, r²SCAN relaxation, 2 runs (4 atoms, spin-polarised): 12 s (15×15×15 k-mesh, 2 steps) and 13 s (16×16×16 k-mesh, 3 steps) on 16 vCPUs (Intel Xeon).", "Our DFT code, r²SCAN single point (8 atoms, 256 k-points, spin-polarised, light settings): 38 s on 4 vCPUs (Intel Xeon).", "Our DFT code, r²SCAN single point with band energies (4 atoms, 16×16×16 k-mesh, bands at 132 k-points, spin-polarised): 42 s on 4 vCPUs (Intel Xeon).", "Our DFT code, r²SCAN single point with density of states (4 atoms, 13×13×13 k-mesh, spin-polarised): 41 s on 4 vCPUs (Intel Xeon).", "Our DFT code, r²SCAN+SOC single point with density of states (4 atoms, 13×13×13 k-mesh): 40 s on 16 vCPUs (Intel Xeon).", "Together these used 48 vCPU-minutes."]}}